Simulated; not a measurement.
{"formula": "Ag2InGaTe2Se2", "space_group": "C2", "property": "second-order optical susceptibility", "method": {"name": "r²SCAN perturbation theory to third order, for the electrons at low frequency with the ions held, on the structure from r²SCAN+rVV10", "program": "The DFT code, with our own scripts for the figures over directions", "known_error": "The error of these figures isn't known, since our tests against measurement counted no such run."}, "notes": ["The response has local fields but no excitons, and keeps r²SCAN's own gap, which is about 0.7 eV on its k-mesh, though a mesh can miss the band edges.", "The values leave out spin–orbit coupling.", "The remaining notes are on the crystal's structure and ground state.", "r²SCAN+rVV10 puts Cu's and Ag's filled d levels too high, so such a compound's gap is typically 0.6 to 1.1 eV too narrow, and can close.", "With spin–orbit coupling a gap in r²SCAN+rVV10 is usually too narrow, so it needn't be nearer the real one than the gap without."], "caution": "Some of these results are doubtful; see the notes after them.", "structure": {"cell": {"a": 8.83, "b": 11.851, "c": 6.151, "beta": 134.28}, "sites": [["Ag", "2a", 0, 0, 0], ["Ag", "2b", 0, 0.7795, 0.5], ["In", "2a", 0, 0.5123, 0], ["Ga", "2b", 0, 0.2735, 0.5], ["Te", "4c", 0.2356, 0.1477, 0.4864], ["Se", "4c", 0.225, 0.3864, 0.9617]], "relaxed_in": "r²SCAN+rVV10", "starting_structure": "a calculated one from the Materials Project"}, "values": {"powder_d_pm_per_V": null, "largest_d_with_pump_and_harmonic_polarised_alike_pm_per_V": null}, "ground_state": {"method": "r²SCAN+rVV10", "program": "dft", "energy_above_hull_meV_per_atom": 24, "magnetic_order": "none"}, "notes_on_the_results": {"notes": ["This run failed a check, so its figures are only in these notes, as calculated, and aren't given as values. In r²SCAN+rVV10 the least direct gap is only 0.65 eV, under our limit of 0.7 eV, below which a response of third order depends strongly on the gap, and may not be converged.", "d = χ⁽²⁾/2 in pm/V, with x along a, y along b and z normal to both: d₁₆ = −117, d₂₃ = +60.9, d₁₄ = +28.7, d₂₂ = −14.6, and symmetry gives the rest.", "Kurtz and Perry's root mean square over orientations, as for a powder, is 84.6 pm/V. With the pump and its harmonic polarised alike, d reaches 143 pm/V, at θ = 83° from z and φ = 144° from x.", "The electrons' refractive index at low frequency is 2.975 for light polarised at θ = 39° from z and φ = 0° from x; 2.989 along b; 2.996 at θ = 51° from z and φ = 180° from x (x lies along a, and z is normal to a and b). Miller's ratio, the powder's d over the cube of the mean susceptibility of 7.92, is 0.170 pm/V. The run bounds its own numerical error at 0.37 pm/V in an entry of d."]}, "run_times": {"this_property": ["r²SCAN DFPT Raman tensors and χ⁽²⁾ with their ground state (8 atoms, 4×4×4 k-mesh, 539-point k-mesh for the density and further k-points of its own for the field's response): 16 min on 16 vCPUs (AMD EPYC)."]}}